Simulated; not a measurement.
{"formula": "Ag2F3", "space_group": "C2/c", "property": "magnetic ordering temperature, exchange couplings and magnons", "method": {"name": "r²SCAN fit to collinear orders' energies, with a classical Monte Carlo", "program": "The DFT code and UppASD 6.0.2", "known_error": "Our tests had too few crystals with such spins to give its error."}, "notes": ["These values belong to the calculated collinear order, which may well not be the real one, and another order would have others.", "The couplings are from the energies of collinear orders, with the relaxed crystal held. 20 runs were made, in cells of up to 40 atoms. The k-meshes have 36 to 72 points.", "The magnons are from linear spin-wave theory without anisotropy.", "The Curie–Weiss temperature is much rougher than an ordering temperature, and can have the wrong sign where couplings compete.", "A coupling's neighbours are the number of such pairs that an atom of its first site has, on average.", "With the same couplings, quantum spins S would have mean-field and Curie–Weiss temperatures (S + 1)/S times as large as these classical ones.", "An element's sites are numbered as they come in the structure.", "The remaining notes are on the crystal's structure and ground state.", "r²SCAN can choose the wrong magnetic order, or give one to a crystal that really has none."], "caution": "The crystal's structure or ground state is in some doubt; see the notes after the results.", "values": {"neel_temperature_K": 139, "mean_field_temperature_K": 241, "curie_weiss_temperature_K": -192, "model_keeps_the_order": true, "magnon_bandwidth_meV": 140, "fastest_magnon_speed_km_per_s": 62, "slowest_magnon_speed_km_per_s": 27, "mean_spins_with_what_they_induce_μB": {"Ag1": 1.0}, "chief_couplings": [{"pair": "Ag1–Ag1", "distance_Å": 4.01, "neighbours": 2, "spins": "opposed", "J_meV": -24.1}, {"pair": "Ag1–Ag1", "distance_Å": 4.28, "neighbours": 4, "spins": "parallel", "J_meV": 2.3}, {"pair": "Ag1–Ag1", "distance_Å": 5.72, "neighbours": 2, "spins": "opposed", "J_meV": -2.7}, {"pair": "Ag1–Ag1", "distance_Å": 6.02, "neighbours": 2, "spins": "opposed", "J_meV": -1.2}, {"pair": "Ag1–Ag1", "distance_Å": 8.03, "neighbours": 2, "spins": "parallel", "J_meV": -1.5}]}, "structure": {"cell": {"a": 9.516, "b": 6.348, "c": 5.75, "beta": 122.71}, "sites": [["Ag", "4c", 0.25, 0.25, 0], ["Ag", "4e", 0, 0.2432, 0.25], ["F", "4e", 0, 0.864, 0.25], ["F", "8f", 0.2056, 0.4061, 0.6472]], "relaxed_in": "r²SCAN", "starting_structure": "a calculated one from the Open Quantum Materials Database"}, "ground_state": {"method": "r²SCAN", "program": "dft", "energy_above_hull_meV_per_atom": 18, "magnetic_order": "antiferromagnetic", "kind_of_order_is_decided_in_this_method": false}, "notes_on_the_results": {"notes": ["They are fitted to E = −Σ J e·e over pairs of unit vectors, so a positive J favours parallel spins. There are 11 couplings, out to 8.0 Å, which take in those of longer bonds. Of the couplings, 6 are too small to tell from none, and taken as none. The fit has no separate term for one bond within that reach, at 7.26 Å, so its coupling is either missing or taken in by others. The fit misses the energies by 0.47 meV per spin, where those energies span 58 meV per spin. With only 7 of the couplings it misses by 1.0, so the others may be standing in for something else, and the results are rough. Divalent silver is like divalent copper, for which KCuF₃ came out over four times too warm, and it has hardly been tested here.", "All of one atom's couplings add up to: Ag1 +62.3 meV. In such a sum each counts as positive where it favours this order. In the model, parallel spins lie 56 meV per spin above this order, with the structure held.", "In the model this order is stable against every small turn, so no spiral, canting or other order lies lower.", "The remaining notes are on the crystal's structure and ground state.", "The crystal's relaxation began in space group R-3c with 10 atoms in the primitive cell, and didn't keep that symmetry.", "The magnetic order is undecided, since the states that were compared may fill their orbitals differently.", "Against the structure on which the magnetic orders were first compared, the lowest one's relaxation strains the crystal by up to 4.6% and shifts atoms by up to 0.24 Å.", "Without a U, the gap in r²SCAN of a compound with moments on an open d shell can be several times too narrow."]}, "run_times": {"this_property": ["r²SCAN single point, 20 runs (spin-polarised): from 11 s (20 atoms, 72 k-points) to 48 s (40 atoms, 36 k-points) on 16 vCPUs, summing to 8.3 min.", "UppASD, classical Heisenberg Monte Carlo temperature scan with the model's ground state and spin waves (4 spins and 24 couplings per cell, supercells of some thousands of spins): 20 s on 16 vCPUs (AMD EPYC).", "Together these used 2.3 vCPU-hours."]}}